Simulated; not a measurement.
{"film": "amorphous In–Zn oxide (In:Zn = 2:1)", "defect": "one added H", "method": "Plane-wave PAW DFT in VASP 6.6.1, with the potentials In_d, Ga_d_GW, Zn, O and H, at 450 eV, in a periodic amorphous cell of about 72 metal atoms, made self-consistent at the one k-point (¼, ¼, ¼). Each run begins with a rough one in PBEsol, which in a charged cell gives a BRMIX warning, as it starts from neutral atoms. Every run is a single point at a structure that r²SCAN relaxed in our DFT code, in a cell that a learned potential had quenched. A defect's structure is a minimum from a search about one site. It needn't be the lowest there, nor its charge the stable one. The cell has one defect for about 100 O, and a uniform background cancels any charge. Its O are matched to the perfect film's by the least movement, which also names any vacant site, and a distance from the defect is from the nearest of that site and its H. The O K edge is the absorption of X-rays by one O's 1s electron, in the dipole approximation, as the mean of three polarisations. The cell is made self-consistent, without spin, with a whole 1s electron or half of one taken from that O and from the cell, in the meta-GGA r²SCAN or LAK. With that density held, the empty levels are found at four special k-points. A line's energy is its level, plus the cost in total energy of the whole hole in the same functional, plus one constant for each method, which puts crystalline ZnO's highest peak at 537.6 eV, the median of seven published spectra, which span 1.1 eV. Lines are Gaussians, 1 eV wide at half height, and there are no vibrations or excitations of a second electron. Everything is for 528 to 548 eV. The edge is where the cross-section first reaches 0.25 Mb, the mean energy is weighted by it, and a peak is a maximum that stands out by 3% of the highest. An initial-state shift is the depth of r²SCAN's 1s level with no hole, less the mean in the perfect cell. For that, the levels of the half of the atoms that lie furthest from the defect are aligned with the perfect cell's. The O is the hydroxyl's, or at a vacancy the one within 4 Å whose level the vacancy changes most, up or down. It's compared with the O at the same site of the perfect film. A film's spectrum would be the mean over all its O. The initial-state shifts aren't corrected for the charged defect's periodic images or background. In, Ga and Zn count as bonded to O within 2.65, 2.35 and 2.5 Å, and to H within 2.45, 2.2 and 2.25, and H to O within 1.3.", "film's_making": "The film is modelled by 8 cubic, periodic and stoichiometric cells of 168 atoms, with no surface and no hydrogen of their own. A learned potential cooled each from a melt, at 30 K/ps from 1,900 to 700 K, at no pressure. Most compositions were cooled more slowly, but those like this one then tend to crystallise. r²SCAN relaxed the cells to zero pressure, though a cube keeps a shear stress of about 1 GPa, and aged them: it put a vacancy (neutral, and +2) or a proton at each O, or a hydride beside each metal atom, relaxed, undid that and relaxed again, and kept any form that was over 0.04 eV lower with no O–O or metal–metal bond. A wider search can still find lower ones. A sputtered or ALD film isn't made so, and its structure may differ.", "known_errors": "At three sites in r²SCAN with a whole hole, a 3×3×3 mesh in place of the four k-points changed the cross-section by 1% on average, and moved the edge and peaks by at most 0.1 eV, though a faint peak can come or go. No larger cell was tried, and no second code has repeated a spectrum.", "lab_check": "Six measured peaks of crystalline β-Ga₂O₃, In₂O₃ and Mg(OH)₂ were compared with our nearest ones. On the scale that we had fixed beforehand, from the highest peaks of ZnO and MgO, r²SCAN's with a whole hole were 1.0 eV off on average, or 30% of the peaks' spacing, which misses our bar of 15%. That matched different peaks of MgO, so after seeing the spectra we set the scale here on ZnO alone. On it the miss is 0.5 eV (15%) with a whole hole in either functional, which is no fresh test. Half a hole does as well on the oxides, but gives no separate first peak in the hydroxide. The heights weren't checked, and we found no measured spectrum of a film like these or of a defect.", "series": "O K edges: added H atoms in amorphous In–Zn oxide (In:Zn = 2:1)", "cell": {"name": "cell 7, site 147", "atoms_with_no_defect": "In48 Zn24 O96", "side_Å": 13.01, "film's_density_g/cm³": 6.48}, "charge": "+1", "hydrogen_is": "a hydroxyl", "atoms_within_4_Å_of_the_defect_or_described_below,_by_their_numbers_in_this_cell,_xyz_in_Å": "H 168: 0.00 0.00 0.00; O 147: -0.79 -0.61 0.02; O 89: 1.56 0.70 0.33; Zn 63: 0.77 0.55 2.05; O 132: 0.32 0.70 -2.27; In 8: -0.51 -1.30 -2.14; In 11: 0.00 -2.44 1.05; In 9: -2.55 0.19 1.13; O 107: -1.19 0.72 2.59; In 21: 1.66 2.15 -1.25; O 126: 0.67 -1.31 2.67; O 157: 0.17 -2.95 -0.93; O 100: -2.57 1.78 -0.20; In 44: -1.60 1.74 -2.09; O 125: -0.24 3.13 -1.18; O 163: -2.27 -0.24 -2.55; O 140: 3.08 -1.83 0.43; In 1: 3.56 0.24 0.72; O 74: -1.98 -2.51 1.83; O 164: 1.50 -1.78 -2.98; O 80: 1.22 2.22 2.93; In 13: 2.46 -2.70 -1.36", "O": "atom 147", "is": "a hydroxyl's O", "neighbours_(and_how_many_O_each_metal_has)": "In at 2.23 Å (5 O), In at 2.25 Å (5 O), In at 2.29 Å (6 O); H at 0.993 Å", "from_the_defect_Å": 0.99, "in_the_perfect_film": "In at 2.11 Å (5 O), In at 2.14 Å (5 O), In at 2.16 Å (6 O), Zn at 2.39 Å (5 O)", "moved_from_there_Å": 0.18, "initial-state_shift_in_r²SCAN_eV": 0.64, "of_which_the_change_from_the_perfect_film_eV": 1.33, "absorption_in_the_perfect_film": {"cross-section_in_Mb_at_every_0.5_eV_from_528_eV": {"r²SCAN, whole hole": "0.00 0.00 0.00 0.01 0.03 0.08 0.16 0.29 0.46 0.69 0.91 0.85 0.68 0.62 0.56 0.50 0.56 0.70 0.85 0.86 0.76 0.71 0.71 0.74 0.75 0.71 0.64 0.51 0.42 0.38 0.35 0.33 0.32 0.31 0.29 0.28 0.27 0.27 0.28 0.28 0.27", "r²SCAN, half a hole": "0.00 0.00 0.01 0.04 0.08 0.13 0.22 0.32 0.45 0.71 0.95 0.92 0.76 0.66 0.56 0.55 0.64 0.80 0.91 0.90 0.88 0.89 0.92 0.93 0.94 0.95 0.84 0.70 0.59 0.48 0.43 0.41 0.41 0.38 0.35 0.33 0.33 0.33 0.32 0.32 0.32", "LAK, whole hole": "0.00 0.00 0.00 0.01 0.04 0.09 0.17 0.30 0.46 0.68 0.86 0.81 0.67 0.61 0.55 0.50 0.55 0.69 0.82 0.82 0.72 0.67 0.67 0.70 0.72 0.69 0.63 0.52 0.44 0.40 0.35 0.32 0.31 0.30 0.29 0.27 0.27 0.27 0.27 0.27 0.27"}, "peaks_in_eV_(and_Mb)": {"r²SCAN, whole hole": "533.1 (0.92), 537.2 (0.88), 539.8 (0.76)", "r²SCAN, half a hole": "533.2 (0.97), 537.2 (0.92), 540.3 (0.96)", "LAK, whole hole": "533.1 (0.88), 537.2 (0.84), 539.9 (0.72)"}, "edge_eV": {"r²SCAN, whole hole": 531.37, "r²SCAN, half a hole": 531.17, "LAK, whole hole": 531.33}, "mean_energy_eV": {"r²SCAN, whole hole": 538.29, "r²SCAN, half a hole": 538.49, "LAK, whole hole": 538.28}}, "absorption_with_the_defect": {"cross-section_in_Mb_at_every_0.5_eV_from_528_eV": {"r²SCAN, whole hole": "0.00 0.00 0.00 0.00 0.00 0.00 0.00 0.01 0.03 0.08 0.16 0.31 0.50 0.70 0.80 0.77 0.82 0.83 0.74 0.73 0.90 1.15 1.29 1.29 1.17 0.93 0.80 0.73 0.63 0.53 0.46 0.37 0.31 0.30 0.28 0.26 0.28 0.31 0.32 0.32 0.32", "r²SCAN, half a hole": "0.00 0.00 0.00 0.00 0.00 0.00 0.01 0.03 0.06 0.11 0.20 0.32 0.48 0.68 0.72 0.61 0.58 0.61 0.60 0.65 0.79 0.98 1.07 1.10 1.19 1.34 1.47 1.35 1.10 0.88 0.68 0.54 0.47 0.41 0.36 0.34 0.35 0.36 0.38 0.39 0.38", "LAK, whole hole": "0.00 0.00 0.00 0.00 0.00 0.00 0.00 0.01 0.02 0.07 0.14 0.27 0.45 0.65 0.78 0.80 0.84 0.84 0.76 0.73 0.85 1.10 1.27 1.29 1.15 0.90 0.75 0.71 0.64 0.54 0.47 0.39 0.33 0.31 0.28 0.26 0.27 0.30 0.32 0.32 0.31"}, "peaks_in_eV_(and_Mb)": {"r²SCAN, whole hole": "536.3 (0.84), 539.2 (1.30)", "r²SCAN, half a hole": "534.8 (0.73), 541.0 (1.47)", "LAK, whole hole": "536.2 (0.85), 539.3 (1.30)"}, "edge_eV": {"r²SCAN, whole hole": 533.33, "r²SCAN, half a hole": 533.23, "LAK, whole hole": 533.44}, "mean_energy_eV": {"r²SCAN, whole hole": 539.42, "r²SCAN, half a hole": 540.04, "LAK, whole hole": 539.47}}, "change_from_the_perfect_film_eV": {"edge": {"r²SCAN, whole hole": 1.96, "r²SCAN, half a hole": 2.06, "LAK, whole hole": 2.11}, "mean energy": {"r²SCAN, whole hole": 1.13, "r²SCAN, half a hole": 1.55, "LAK, whole hole": 1.19}}, "run_times": ["r²SCAN ground state, with core levels and field gradients, in VASP, 2 runs (168 to 169 atoms): 639 to 933 s each on 16 vCPUs (AMD EPYC).", "r²SCAN single point with a core hole, and its absorption at that density, in VASP, 2 runs (168 to 169 atoms): 2,277 to 2,459 s each on 16 vCPUs (AMD EPYC).", "r²SCAN single point with half a core hole, and its absorption at that density, in VASP, 2 runs (168 to 169 atoms): 1,854 to 2,435 s each on 16 vCPUs (AMD EPYC, Intel Xeon).", "LAK single point with a core hole, and its absorption at that density, in VASP, 2 runs (168 to 169 atoms): 2,981 to 3,027 s each on 16 vCPUs (AMD EPYC).", "LAK ground state, with core levels and field gradients, in VASP, 2 runs (168 to 169 atoms): 770 to 1,034 s each on 16 vCPUs (Intel Xeon)."]}